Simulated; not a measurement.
{"formula": "Ca7Tl3N2", "space_group": "Cmmm", "property": "electric field gradients and quadrupole couplings", "method": {"name": "r²SCAN", "program": "dft", "known_error": "In our tests on 74 crystals, 83 quadrupole couplings of various elements lay typically 10% from the measured ones, and within 25% four times in five, though small ones can be far off."}, "notes": ["The gradients are for atoms at rest. Vzz is the tensor's principal value of largest size. A coupling is the size of eQVzz/h, for the isotope's tabulated quadrupole moment Q (Stone, IAEA, INDC(NDS)-0833, 2021). A site's number counts its element's sites in the structure's order.", "Spin–orbit coupling is left out, which can move the gradients at and beside Tl. In our tests it moved some heavy elements' by next to nothing, and Bi's in Bi₂Se₃ by over half."], "caution": "Some of these results are doubtful; see the notes after them.", "values": {"sites": {"Ca1": {"Vzz_1e21_V_per_m2": -6.36, "asymmetry": 0.04, "isotope": "43Ca", "quadrupole_coupling_size_MHz": 6.28, "highest_NQR_line_MHz": 1.34}, "Ca2": {"Vzz_1e21_V_per_m2": -4.82, "asymmetry": 0.1, "isotope": "43Ca", "quadrupole_coupling_size_MHz": 4.76, "highest_NQR_line_MHz": 1.02}, "Ca3": {"Vzz_1e21_V_per_m2": -8.09, "asymmetry": 0.06, "isotope": "43Ca", "quadrupole_coupling_size_MHz": 7.98, "highest_NQR_line_MHz": 1.71}, "Ca4": {"Vzz_1e21_V_per_m2": -9.73, "asymmetry": 0.08, "isotope": "43Ca", "quadrupole_coupling_size_MHz": 9.6, "highest_NQR_line_MHz": 2.06}, "Tl1": {"Vzz_1e21_V_per_m2": -31.7, "asymmetry": 0.09}, "Tl2": {"Vzz_1e21_V_per_m2": null}, "N": {"Vzz_1e21_V_per_m2": -0.25, "asymmetry": 0.92, "Vzz_axis": "along c (towards a neighbouring Ca)", "isotope": "14N", "quadrupole_coupling_size_MHz": 0.125, "highest_NQR_line_MHz": 0.122}}}, "structure": {"cell": {"a": 4.92, "b": 24.784, "c": 4.82}, "sites": [["Ca", "2a", 0, 0, 0], ["Ca", "4i", 0, 0.1965, 0], ["Ca", "4i", 0, 0.3998, 0], ["Ca", "4j", 0, 0.0987, 0.5], ["Tl", "2c", 0.5, 0, 0.5], ["Tl", "4j", 0, 0.2936, 0.5], ["N", "4i", 0, 0.1028, 0]], "relaxed_in": "r²SCAN", "starting_structure": "a measured one from the Crystallography Open Database"}, "ground_state": {"method": "r²SCAN", "program": "dft", "energy_above_hull_meV_per_atom": 7, "magnetic_order": "none"}, "notes_on_the_results": {"notes": ["In 10²¹ V/m², Vzz comes out as +4.22 (asymmetry 0.49) at Tl2. That isn't given as a value, since it changes much with the k-points.", "At N, a coarser mesh of k-points changes the gradient by 15%.", "By Löwdin's projections, N's p orbital along the axis of Vzz holds 1.46 electrons, and the two across it 1.45 each on average. These counts move charge from anions to cations, so they compare only between sites with like neighbours, and to about 0.03 electron. In our tests an imbalance of under 0.2 electron followed the gradient poorly.", "At Ca1, Ca2, Ca3, Ca4 and Tl1, a coarser mesh of k-points may change the gradient by up to a quarter, or by 0.04 × 10²¹ V/m² where it is small.", "We haven't compared a gradient at Tl1 with measurement, so the known error doesn't cover it.", "Where the asymmetry is near 1, Vzz's sign and axis say little."]}, "run_times": {"this_property": ["r²SCAN single point with electric field gradients (12 atoms, 640 k-points): 14 s on 16 vCPUs (AMD EPYC).", "r²SCAN single point with electric field gradients (12 atoms, 280 k-points): 25 s on 4 vCPUs (AMD EPYC).", "r²SCAN single point (12 atoms, 280 k-points): 34 s on 4 vCPUs (AMD EPYC).", "Together these used 7.7 vCPU-minutes."]}}